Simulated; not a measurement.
{"material": "amorphous Si₁O₁.₄₅N₀.₃₆ on 4H-SiC", "family": "amorphous insulators on GaN and silicon carbide", "design": {"channel": "4H-SiC", "host": "Si", "guest": null, "share": 0.3, "nitrogen": 0.2}, "what": "one periodic stack of amorphous Si₁O₁.₄₅N₀.₃₆ and 4H-SiC(0001), with two interfaces", "formula": "C120H24N16O66Si159", "method": "Quenched from the melt with the learned potential PET-MAD, and partly relaxed in r²SCAN with the channel's inner planes held. The barriers use this stack's line-up, HSE06 edges for the channel, and dielectric-dependent PBE0 edges for the vibrating glass. The channel is two mirrored halves, whose backs are capped with hydrogen and face each other across a gap.", "check_against_measurements": {"summary": "Barriers for holes were compared with 18 photoemission values from three groups, mostly of simple oxides on GaN. A change of insulator within one group's values was 0.63 eV off, against 1.03 eV for predicting no change, but among the metal oxides alone it was hardly better than predicting no change. Barriers for electrons failed the same check (1.6 eV off, no better than no change), and oxynitrides, the interface's own dipole and the other properties are unchecked.", "properties": {"barrier for holes": {"bar": "missed, with an error in a change of 0.63 eV, where 0.5 was allowed and predicting no change gives 1.03", "least_change_taken_as_resolved": "0.65 eV"}}, "failed": {"barrier for electrons": "an error in a change of 1.63 eV, against a bar of 0.50 and 1.60 for predicting no change"}}, "known_limit": "Against 12 measured cases on GaN and SiC, ten of this method's conduction edges were within about 0.8 eV, as often high as low. MgO's was about 3 eV too low, and that of an oxide of Al and Ti 1.5 eV too high. So a change in the barrier for electrons between insulators was no better than predicting none.", "caveats": ["By our own rule, a cell is partly crystallised if its cations' strongest Bragg peak is over half a perfect crystal's. Glassy ones have 0.15 to 0.4 of it, and some lie between.", "The hybrid's gaps of these glasses can miss those of real films by about 2 eV either way. Silica's is 9.9 eV against a measured 8.9 (Afanas'ev and Stesmans, 2000), and MgO's barriers on GaN are 2.3 eV for holes and 0.1 for electrons, against a measured 1.2 and 2.8 (Supardan and colleagues, 2019)."], "against_photoemission": "This very pair wasn't compared. In the check's SiO₂ on 4H-SiC, the insulator's conduction edge over the channel's valence edge is 0.13 eV above one group's measured value, and the barrier for holes is 0.88 eV above one group's measured value. Nitrogen moves the valence edge, and this design may miss by another amount.", "quench_ps": 13.8, "partly_crystallised": false, "strongest_bragg_peak_of_the_cations": 0.226, "barriers_ev": {"electrons": 2.324, "holes": 1.94}, "r2scan_gap_at_one_k_point_ev": 2.82, "largest_force_left_ev_angstrom": 0.057, "structure_from_learned_potential": {"lattice_angstrom": [[9.228, 5.328, 0.0], [-9.228, 5.328, 0.0], [0.0, 0.0, 44.777]], "sites_fractional": [["Si", 0.0, 0.5025, 0.6121], ["Si", 0.1658, 0.8376, 0.6108], ["Si", 0.0052, 0.0095, 0.6112], ["Si", 0.1676, 0.3392, 0.6091], ["Si", 0.3331, 0.676, 0.6132], ["Si", 0.3314, 0.1703, 0.6094], ["Si", 0.5005, 0.5061, 0.6136], ["Si", 0.6711, 0.8508, 0.6159], ["Si", 0.4961, 0.0035, 0.6114], ["Si", 0.6597, 0.3323, 0.6112], ["Si", 0.8354, 0.6728, 0.6155], ["Si", 0.8335, 0.1727, 0.6125], ["C", 0.1651, 0.6692, 0.5978], ["C", 0.332, 0.0034, 0.5966], ["C", 0.1674, 0.1718, 0.5954], ["C", 0.3357, 0.5098, 0.5989], ["C", 0.502, 0.8388, 0.5988], ["C", 0.499, 0.3395, 0.5968], ["C", 0.6692, 0.6774, 0.6018], ["C", 0.8358, 0.0071, 0.5989], ["C", 0.6656, 0.1687, 0.5982], ["C", 0.8311, 0.5032, 0.6], ["C", 0.9983, 0.837, 0.599], ["C", 0.9981, 0.3368, 0.5976], ["Si", 0.1665, 0.6667, 0.5558], ["Si", 0.3332, 0.0004, 0.5551], ["Si", 0.1667, 0.1671, 0.5545], ["Si", 0.3345, 0.5024, 0.5561], ["Si", 0.5008, 0.8339, 0.5563], ["Si", 0.4998, 0.3347, 0.5553], ["Si", 0.6674, 0.6692, 0.5574], ["Si", 0.8333, 0.0009, 0.5562], ["Si", 0.6663, 0.1666, 0.5558], ["Si", 0.8328, 0.501, 0.5565], ["Si", 0.9992, 0.8335, 0.5562], ["Si", 0.9991, 0.3335, 0.5555], ["C", 0.1667, 0.5, 0.5418], ["C", 0.3333, 0.8333, 0.5418], ["C", 0.1667, 1.0, 0.5418], ["C", 0.3333, 0.3333, 0.5418], ["C", 0.5, 0.6667, 0.5418], ["C", 0.5, 0.1667, 0.5418], ["C", 0.6667, 0.5, 0.5418], ["C", 0.8333, 0.8333, 0.5418], ["C", 0.6667, 1.0, 0.5418], ["C", 0.8333, 0.3333, 0.5418], ["C", 0.0, 0.6667, 0.5418], ["C", 0.0, 0.1667, 0.5418], ["Si", 0.1667, 0.5, 0.4996], ["Si", 0.3333, 0.8333, 0.4996], ["Si", 0.1667, 1.0, 0.4996], ["Si", 0.3333, 0.3333, 0.4996], ["Si", 0.5, 0.6667, 0.4996], ["Si", 0.5, 0.1667, 0.4996], ["Si", 0.6667, 0.5, 0.4996], ["Si", 0.8333, 0.8333, 0.4996], ["Si", 0.6667, 1.0, 0.4996], ["Si", 0.8333, 0.3333, 0.4996], ["Si", 0.0, 0.6667, 0.4996], ["Si", 0.0, 0.1667, 0.4996], ["C", 0.1667, 0.6667, 0.4855], ["C", 0.3333, 0.0, 0.4855], ["C", 0.1667, 0.1667, 0.4855], ["C", 0.3333, 0.5, 0.4855], ["C", 0.5, 0.8333, 0.4855], ["C", 0.5, 0.3333, 0.4855], ["C", 0.6667, 0.6667, 0.4855], ["C", 0.8333, 0.0, 0.4855], ["C", 0.6667, 0.1667, 0.4855], ["C", 0.8333, 0.5, 0.4855], ["C", 0.0, 0.8333, 0.4855], ["C", 0.0, 0.3333, 0.4855], ["Si", 0.1667, 0.6667, 0.4433], ["Si", 0.3333, 0.0, 0.4433], ["Si", 0.1667, 0.1667, 0.4433], ["Si", 0.3333, 0.5, 0.4433], ["Si", 0.5, 0.8333, 0.4433], ["Si", 0.5, 0.3333, 0.4433], ["Si", 0.6667, 0.6667, 0.4433], ["Si", 0.8333, 0.0, 0.4433], ["Si", 0.6667, 0.1667, 0.4433], ["Si", 0.8333, 0.5, 0.4433], ["Si", 0.0, 0.8333, 0.4433], ["Si", 0.0, 0.3333, 0.4433], ["C", 1.0, 0.5, 0.4294], ["C", 0.1667, 0.8333, 0.4294], ["C", 0.0, 0.0, 0.4294], ["C", 0.1667, 0.3333, 0.4294], ["C", 0.3333, 0.6667, 0.4294], ["C", 0.3333, 0.1667, 0.4294], ["C", 0.5, 0.5, 0.4294], ["C", 0.6667, 0.8333, 0.4294], ["C", 0.5, 1.0, 0.4294], ["C", 0.6667, 0.3333, 0.4294], ["C", 0.8333, 0.6667, 0.4294], ["C", 0.8333, 0.1667, 0.4294], ["Si", 1.0, 0.5, 0.3871], ["Si", 0.1667, 0.8333, 0.3871], ["Si", 0.0, 0.0, 0.3871], ["Si", 0.1667, 0.3333, 0.3871], ["Si", 0.3333, 0.6667, 0.3871], ["Si", 0.3333, 0.1667, 0.3871], ["Si", 0.5, 0.5, 0.3871], ["Si", 0.6667, 0.8333, 0.3871], ["Si", 0.5, 1.0, 0.3871], ["Si", 0.6667, 0.3333, 0.3871], ["Si", 0.8333, 0.6667, 0.3871], ["Si", 0.8333, 0.1667, 0.3871], ["C", 0.1667, 0.6667, 0.373], ["C", 0.3333, 0.0, 0.373], ["C", 0.1667, 0.1667, 0.373], ["C", 0.3333, 0.5, 0.373], ["C", 0.5, 0.8333, 0.373], ["C", 0.5, 0.3333, 0.373], ["C", 0.6667, 0.6667, 0.373], ["C", 0.8333, 0.0, 0.373], ["C", 0.6667, 0.1667, 0.373], ["C", 0.8333, 0.5, 0.373], ["C", 0.0, 0.8333, 0.373], ["C", 0.0, 0.3333, 0.373], ["H", 0.1667, 0.6667, 0.3491], ["H", 0.3333, 0.0, 0.3491], ["H", 0.1667, 0.1667, 0.3491], ["H", 0.3333, 0.5, 0.3491], ["H", 0.5, 0.8333, 0.3491], ["H", 0.5, 0.3333, 0.3491], ["H", 0.6667, 0.6667, 0.3491], ["H", 0.8333, 0.0, 0.3491], ["H", 0.6667, 0.1667, 0.3491], ["H", 0.8333, 0.5, 0.3491], ["H", 0.0, 0.8333, 0.3491], ["H", 0.0, 0.3333, 0.3491], ["Si", 0.9967, 0.5021, 0.9987], ["Si", 0.1722, 0.8339, 0.0006], ["Si", 0.9984, 0.998, 0.0009], ["Si", 0.1692, 0.3317, 0.9994], ["Si", 0.3207, 0.6542, 0.997], ["Si", 0.329, 0.1612, 0.0004], ["Si", 0.4981, 0.5008, 0.003], ["Si", 0.6688, 0.8314, 0.9983], ["Si", 0.4986, 0.0022, 0.0004], ["Si", 0.6671, 0.3421, 0.9992], ["Si", 0.8337, 0.6686, 0.0015], ["Si", 0.8183, 0.1554, 0.999], ["C", 0.1636, 0.6634, 0.0142], ["C", 0.3341, 0.9997, 0.0153], ["C", 0.1647, 0.165, 0.0138], ["C", 0.3303, 0.4991, 0.0145], ["C", 0.4966, 0.8294, 0.01], ["C", 0.4965, 0.331, 0.0139], ["C", 0.6661, 0.668, 0.0155], ["C", 0.8308, 0.9979, 0.0142], ["C", 0.6629, 0.1707, 0.0139], ["C", 0.8331, 0.5013, 0.0146], ["C", 0.003, 0.8337, 0.0142], ["C", 0.9951, 0.3292, 0.0105], ["Si", 0.166, 0.6658, 0.056], ["Si", 0.3336, 1.0, 0.0568], ["Si", 0.1663, 0.1665, 0.0562], ["Si", 0.3325, 0.5004, 0.0564], ["Si", 0.4991, 0.832, 0.055], ["Si", 0.4997, 0.3324, 0.0563], ["Si", 0.6669, 0.6677, 0.0569], ["Si", 0.8327, 0.9995, 0.0562], ["Si", 0.666, 0.168, 0.0561], ["Si", 0.8336, 0.5003, 0.0564], ["Si", 0.0006, 0.8331, 0.0563], ["Si", 0.9988, 0.3325, 0.055], ["C", 0.1667, 0.5, 0.0702], ["C", 0.3333, 0.8333, 0.0702], ["C", 0.1667, 1.0, 0.0702], ["C", 0.3333, 0.3333, 0.0702], ["C", 0.5, 0.6667, 0.0702], ["C", 0.5, 0.1667, 0.0702], ["C", 0.6667, 0.5, 0.0702], ["C", 0.8333, 0.8333, 0.0702], ["C", 0.6667, 1.0, 0.0702], ["C", 0.8333, 0.3333, 0.0702], ["C", 0.0, 0.6667, 0.0702], ["C", 0.0, 0.1667, 0.0702], ["Si", 0.1667, 0.5, 0.1125], ["Si", 0.3333, 0.8333, 0.1125], ["Si", 0.1667, 1.0, 0.1125], ["Si", 0.3333, 0.3333, 0.1125], ["Si", 0.5, 0.6667, 0.1125], ["Si", 0.5, 0.1667, 0.1125], ["Si", 0.6667, 0.5, 0.1125], ["Si", 0.8333, 0.8333, 0.1125], ["Si", 0.6667, 1.0, 0.1125], ["Si", 0.8333, 0.3333, 0.1125], ["Si", 0.0, 0.6667, 0.1125], ["Si", 0.0, 0.1667, 0.1125], ["C", 0.1667, 0.6667, 0.1265], ["C", 0.3333, 0.0, 0.1265], ["C", 0.1667, 0.1667, 0.1265], ["C", 0.3333, 0.5, 0.1265], ["C", 0.5, 0.8333, 0.1265], ["C", 0.5, 0.3333, 0.1265], ["C", 0.6667, 0.6667, 0.1265], ["C", 0.8333, 0.0, 0.1265], ["C", 0.6667, 0.1667, 0.1265], ["C", 0.8333, 0.5, 0.1265], ["C", 0.0, 0.8333, 0.1265], ["C", 0.0, 0.3333, 0.1265], ["Si", 0.1667, 0.6667, 0.1687], ["Si", 0.3333, 0.0, 0.1687], ["Si", 0.1667, 0.1667, 0.1687], ["Si", 0.3333, 0.5, 0.1687], ["Si", 0.5, 0.8333, 0.1687], ["Si", 0.5, 0.3333, 0.1687], ["Si", 0.6667, 0.6667, 0.1687], ["Si", 0.8333, 0.0, 0.1687], ["Si", 0.6667, 0.1667, 0.1687], ["Si", 0.8333, 0.5, 0.1687], ["Si", 0.0, 0.8333, 0.1687], ["Si", 0.0, 0.3333, 0.1687], ["C", 1.0, 0.5, 0.1826], ["C", 0.1667, 0.8333, 0.1826], ["C", 0.0, 0.0, 0.1826], ["C", 0.1667, 0.3333, 0.1826], ["C", 0.3333, 0.6667, 0.1826], ["C", 0.3333, 0.1667, 0.1826], ["C", 0.5, 0.5, 0.1826], ["C", 0.6667, 0.8333, 0.1826], ["C", 0.5, 1.0, 0.1826], ["C", 0.6667, 0.3333, 0.1826], ["C", 0.8333, 0.6667, 0.1826], ["C", 0.8333, 0.1667, 0.1826], ["Si", 1.0, 0.5, 0.2249], ["Si", 0.1667, 0.8333, 0.2249], ["Si", 0.0, 0.0, 0.2249], ["Si", 0.1667, 0.3333, 0.2249], ["Si", 0.3333, 0.6667, 0.2249], ["Si", 0.3333, 0.1667, 0.2249], ["Si", 0.5, 0.5, 0.2249], ["Si", 0.6667, 0.8333, 0.2249], ["Si", 0.5, 1.0, 0.2249], ["Si", 0.6667, 0.3333, 0.2249], ["Si", 0.8333, 0.6667, 0.2249], ["Si", 0.8333, 0.1667, 0.2249], ["C", 0.1667, 0.6667, 0.239], ["C", 0.3333, 0.0, 0.239], ["C", 0.1667, 0.1667, 0.239], ["C", 0.3333, 0.5, 0.239], ["C", 0.5, 0.8333, 0.239], ["C", 0.5, 0.3333, 0.239], ["C", 0.6667, 0.6667, 0.239], ["C", 0.8333, 0.0, 0.239], ["C", 0.6667, 0.1667, 0.239], ["C", 0.8333, 0.5, 0.239], ["C", 0.0, 0.8333, 0.239], ["C", 0.0, 0.3333, 0.239], ["H", 0.1667, 0.6667, 0.2629], ["H", 0.3333, 0.0, 0.2629], ["H", 0.1667, 0.1667, 0.2629], ["H", 0.3333, 0.5, 0.2629], ["H", 0.5, 0.8333, 0.2629], ["H", 0.5, 0.3333, 0.2629], ["H", 0.6667, 0.6667, 0.2629], ["H", 0.8333, 0.0, 0.2629], ["H", 0.6667, 0.1667, 0.2629], ["H", 0.8333, 0.5, 0.2629], ["H", 0.0, 0.8333, 0.2629], ["H", 0.0, 0.3333, 0.2629], ["O", 0.8174, 0.4694, 0.6875], ["O", 0.4879, 0.6593, 0.7618], ["O", 0.3869, 0.3861, 0.7566], ["Si", 0.4309, 0.6771, 0.73], ["N", 0.684, 0.3827, 0.9605], ["N", 0.1081, 0.3329, 0.9097], ["Si", 0.4873, 0.3141, 0.6613], ["Si", 0.3337, 0.012, 0.9446], ["N", 0.9034, 0.8661, 0.7623], ["Si", 0.621, 0.9937, 0.7331], ["O", 0.9363, 0.706, 0.7141], ["N", 0.8161, 0.6733, 0.9631], ["Si", 0.6826, 0.9504, 0.8877], ["Si", 0.8053, 0.9496, 0.8309], ["N", 0.2707, 0.6127, 0.9592], ["O", 0.6889, 0.9692, 0.8512], ["O", 0.9258, 0.727, 0.8095], ["Si", 0.5212, 0.6046, 0.8971], ["Si", 0.4916, 0.527, 0.7775], ["Si", 0.61, 0.2754, 0.8201], ["N", 0.3256, 0.1796, 0.6481], ["O", 0.5033, 0.3401, 0.8291], ["O", 0.4186, 0.5111, 0.8097], ["Si", 0.2361, 0.457, 0.9372], ["O", 0.0188, 0.583, 0.8429], ["Si", 0.0912, 0.2483, 0.8202], ["O", 0.1668, 0.6876, 0.9096], ["N", 0.0634, 0.1633, 0.7491], ["O", 0.6865, 0.8969, 0.6525], ["O", 0.8855, 0.843, 0.914], ["O", 0.2998, 0.1165, 0.7612], ["Si", 0.1929, 0.2557, 0.8881], ["O", 0.286, 0.6864, 0.7355], ["Si", 0.0405, 0.1089, 0.7124], ["O", 0.355, 0.1118, 0.8654], ["O", 0.0351, 0.0401, 0.6472], ["O", 0.3741, 0.5468, 0.9158], ["O", 0.3136, 0.874, 0.6967], ["O", 0.2422, 0.9533, 0.9128], ["O", 0.9831, 0.3436, 0.7016], ["O", 0.0552, 0.8168, 0.8714], ["O", 0.4714, 0.9883, 0.6479], ["O", 0.1681, 0.327, 0.645], ["O", 0.7542, 0.1054, 0.965], ["O", 0.8948, 0.9128, 0.8552], ["Si", 0.1581, 0.6744, 0.9466], ["Si", 0.4166, 0.0767, 0.7756], ["Si", 0.4492, 0.2181, 0.8931], ["N", 0.4598, 0.9829, 0.7493], ["O", 0.6124, 0.7792, 0.8933], ["O", 0.8491, 0.0751, 0.8973], ["Si", 0.9801, 0.9189, 0.8847], ["O", 0.0046, 0.4927, 0.6485], ["Si", 0.3259, 0.8497, 0.6621], ["O", 0.3138, 0.1309, 0.9642], ["N", 0.2163, 0.2994, 0.8505], ["O", 0.7847, 0.3683, 0.822], ["O", 0.1783, 0.2263, 0.6938], ["O", 0.509, 0.506, 0.9667], ["O", 0.6707, 0.0786, 0.7003], ["O", 0.7247, 0.8128, 0.8084], ["Si", 0.402, 0.4122, 0.8384], ["Si", 0.8402, 0.4285, 0.9393], ["O", 0.1569, 0.8355, 0.7478], ["O", 0.3483, 0.2873, 0.9026], ["Si", 0.016, 0.8455, 0.7359], ["O", 0.9829, 0.9781, 0.9644], ["N", 0.5011, 0.4807, 0.6512], ["O", 0.494, 0.0232, 0.9623], ["O", 0.332, 0.7057, 0.6498], ["Si", 0.7226, 0.5083, 0.8892], ["O", 0.6233, 0.3042, 0.6472], ["Si", 0.8019, 0.7376, 0.7895], ["O", 0.6113, 0.3344, 0.8828], ["Si", 0.8254, 0.6263, 0.6871], ["N", 0.8033, 0.2694, 0.9235], ["N", 0.2081, 0.8402, 0.9627], ["O", 0.3368, 0.9888, 0.8076], ["Si", 0.762, 0.0436, 0.675], ["N", 0.931, 0.0862, 0.8083], ["O", 0.1813, 0.8391, 0.6471], ["Si", 0.2033, 0.8267, 0.8887], ["O", 0.6976, 0.8336, 0.9615], ["O", 0.32, 0.8628, 0.8617], ["O", 0.0427, 0.3713, 0.817], ["O", 0.5652, 0.2223, 0.7854], ["O", 0.0982, 0.0812, 0.8914], ["Si", 0.939, 0.4077, 0.8375], ["O", 0.5594, 0.8325, 0.719], ["Si", 0.8466, 0.8364, 0.9491], ["Si", 0.6484, 0.1146, 0.9375], ["O", 0.8567, 0.5287, 0.9107], ["O", 0.6661, 0.5786, 0.7795], ["O", 0.8257, 0.1761, 0.6497], ["O", 0.0744, 0.9765, 0.7126], ["O", 0.4906, 0.3513, 0.6966], ["O", 0.5651, 0.1253, 0.8387], ["Si", 0.9273, 0.6692, 0.8431], ["O", 0.4085, 0.5586, 0.7049], ["O", 0.76, 0.0339, 0.7557], ["O", 0.5918, 0.9911, 0.9111], ["O", 0.4824, 0.1441, 0.9224], ["N", 0.7729, 0.6037, 0.8589], ["Si", 0.9094, 0.0381, 0.7693], ["O", 0.2085, 0.25, 0.7975], ["O", 0.9141, 0.3167, 0.868], ["N", 0.9952, 0.5269, 0.9598], ["O", 0.4754, 0.5281, 0.8649], ["O", 0.8859, 0.042, 0.6957], ["N", 0.6284, 0.5513, 0.9143], ["Si", 0.654, 0.5265, 0.9502], ["Si", 0.2407, 0.23, 0.7635], ["Si", 0.1768, 0.1908, 0.6591], ["O", 0.8542, 0.682, 0.6522], ["Si", 0.9318, 0.4175, 0.6799], ["O", 0.6817, 0.6289, 0.6979], ["Si", 0.3921, 0.0158, 0.8423], ["Si", 0.9235, 0.2533, 0.9007], ["O", 0.1995, 0.3365, 0.9635], ["Si", 0.5162, 0.5161, 0.6889], ["Si", 0.2993, 0.8446, 0.7325]]}, "structure_after_r2scan": {"lattice_angstrom": [[9.228, 5.328, 0.0], [-9.228, 5.328, 0.0], [0.0, 0.0, 44.777]], "sites_fractional": [["Si", 0.0011, 0.5004, 0.6121], ["Si", 0.1673, 0.8357, 0.6111], ["Si", 0.0058, 0.0069, 0.611], ["Si", 0.1679, 0.337, 0.6094], ["Si", 0.334, 0.6733, 0.6129], ["Si", 0.3322, 0.1679, 0.6091], ["Si", 0.5017, 0.5036, 0.6137], ["Si", 0.6723, 0.8479, 0.6157], ["Si", 0.4972, 0.0012, 0.6115], ["Si", 0.6608, 0.33, 0.611], ["Si", 0.8366, 0.67, 0.6154], ["Si", 0.8341, 0.1699, 0.6126], ["C", 0.1656, 0.6674, 0.5978], ["C", 0.3331, 0.0016, 0.5966], ["C", 0.168, 0.1701, 0.5954], ["C", 0.3362, 0.5072, 0.599], ["C", 0.5032, 0.8368, 0.5987], ["C", 0.5001, 0.3377, 0.5967], ["C", 0.6702, 0.6751, 0.6018], ["C", 0.8367, 0.005, 0.5987], ["C", 0.6667, 0.1666, 0.5982], ["C", 0.832, 0.501, 0.5999], ["C", 0.9996, 0.835, 0.5991], ["C", 0.9989, 0.3349, 0.5977], ["Si", 0.1665, 0.6663, 0.5559], ["Si", 0.3333, 0.0001, 0.5552], ["Si", 0.1668, 0.1669, 0.5546], ["Si", 0.3345, 0.5019, 0.5562], ["Si", 0.501, 0.8335, 0.5563], ["Si", 0.4999, 0.3343, 0.5553], ["Si", 0.6675, 0.6687, 0.5574], ["Si", 0.8335, 0.0005, 0.5562], ["Si", 0.6665, 0.1661, 0.5558], ["Si", 0.8329, 0.5004, 0.5566], ["Si", 0.9995, 0.8331, 0.5563], ["Si", 0.9992, 0.3331, 0.5556], ["C", 0.1667, 0.5, 0.5418], ["C", 0.3333, 0.8333, 0.5418], ["C", 0.1667, 1.0, 0.5418], ["C", 0.3333, 0.3333, 0.5418], ["C", 0.5, 0.6667, 0.5418], ["C", 0.5, 0.1667, 0.5418], ["C", 0.6667, 0.5, 0.5418], ["C", 0.8333, 0.8333, 0.5418], ["C", 0.6667, 1.0, 0.5418], ["C", 0.8333, 0.3333, 0.5418], ["C", 0.0, 0.6667, 0.5418], ["C", 0.0, 0.1667, 0.5418], ["Si", 0.1667, 0.5, 0.4996], ["Si", 0.3333, 0.8333, 0.4996], ["Si", 0.1667, 1.0, 0.4996], ["Si", 0.3333, 0.3333, 0.4996], ["Si", 0.5, 0.6667, 0.4996], ["Si", 0.5, 0.1667, 0.4996], ["Si", 0.6667, 0.5, 0.4996], ["Si", 0.8333, 0.8333, 0.4996], ["Si", 0.6667, 1.0, 0.4996], ["Si", 0.8333, 0.3333, 0.4996], ["Si", 0.0, 0.6667, 0.4996], ["Si", 0.0, 0.1667, 0.4996], ["C", 0.1667, 0.6667, 0.4855], ["C", 0.3333, 0.0, 0.4855], ["C", 0.1667, 0.1667, 0.4855], ["C", 0.3333, 0.5, 0.4855], ["C", 0.5, 0.8333, 0.4855], ["C", 0.5, 0.3333, 0.4855], ["C", 0.6667, 0.6667, 0.4855], ["C", 0.8333, 0.0, 0.4855], ["C", 0.6667, 0.1667, 0.4855], ["C", 0.8333, 0.5, 0.4855], ["C", 0.0, 0.8333, 0.4855], ["C", 0.0, 0.3333, 0.4855], ["Si", 0.1667, 0.6667, 0.4433], ["Si", 0.3333, 0.0, 0.4433], ["Si", 0.1667, 0.1667, 0.4433], ["Si", 0.3333, 0.5, 0.4433], ["Si", 0.5, 0.8333, 0.4433], ["Si", 0.5, 0.3333, 0.4433], ["Si", 0.6667, 0.6667, 0.4433], ["Si", 0.8333, 0.0, 0.4433], ["Si", 0.6667, 0.1667, 0.4433], ["Si", 0.8333, 0.5, 0.4433], ["Si", 0.0, 0.8333, 0.4433], ["Si", 0.0, 0.3333, 0.4433], ["C", 1.0, 0.5, 0.4294], ["C", 0.1667, 0.8333, 0.4294], ["C", 0.0, 0.0, 0.4294], ["C", 0.1667, 0.3333, 0.4294], ["C", 0.3333, 0.6667, 0.4294], ["C", 0.3333, 0.1667, 0.4294], ["C", 0.5, 0.5, 0.4294], ["C", 0.6667, 0.8333, 0.4294], ["C", 0.5, 1.0, 0.4294], ["C", 0.6667, 0.3333, 0.4294], ["C", 0.8333, 0.6667, 0.4294], ["C", 0.8333, 0.1667, 0.4294], ["Si", 1.0, 0.5, 0.3871], ["Si", 0.1667, 0.8333, 0.3871], ["Si", 0.0, 0.0, 0.3871], ["Si", 0.1667, 0.3333, 0.3871], ["Si", 0.3333, 0.6667, 0.3871], ["Si", 0.3333, 0.1667, 0.3871], ["Si", 0.5, 0.5, 0.3871], ["Si", 0.6667, 0.8333, 0.3871], ["Si", 0.5, 1.0, 0.3871], ["Si", 0.6667, 0.3333, 0.3871], ["Si", 0.8333, 0.6667, 0.3871], ["Si", 0.8333, 0.1667, 0.3871], ["C", 0.1667, 0.6667, 0.373], ["C", 0.3333, 0.0, 0.373], ["C", 0.1667, 0.1667, 0.373], ["C", 0.3333, 0.5, 0.373], ["C", 0.5, 0.8333, 0.373], ["C", 0.5, 0.3333, 0.373], ["C", 0.6667, 0.6667, 0.373], ["C", 0.8333, 0.0, 0.373], ["C", 0.6667, 0.1667, 0.373], ["C", 0.8333, 0.5, 0.373], ["C", 0.0, 0.8333, 0.373], ["C", 0.0, 0.3333, 0.373], ["H", 0.1667, 0.6667, 0.3491], ["H", 0.3333, 0.0, 0.3491], ["H", 0.1667, 0.1667, 0.3491], ["H", 0.3333, 0.5, 0.3491], ["H", 0.5, 0.8333, 0.3491], ["H", 0.5, 0.3333, 0.3491], ["H", 0.6667, 0.6667, 0.3491], ["H", 0.8333, 0.0, 0.3491], ["H", 0.6667, 0.1667, 0.3491], ["H", 0.8333, 0.5, 0.3491], ["H", 0.0, 0.8333, 0.3491], ["H", 0.0, 0.3333, 0.3491], ["Si", 0.9976, 0.4991, 0.9991], ["Si", 0.1717, 0.8302, 0.0006], ["Si", 0.9988, 0.9956, 0.0007], ["Si", 0.1697, 0.3289, 0.9995], ["Si", 0.3224, 0.6514, 0.9972], ["Si", 0.3299, 0.1583, 0.0001], ["Si", 0.4989, 0.4978, 0.0026], ["Si", 0.6699, 0.8294, 0.9982], ["Si", 0.4991, 0.9981, 0.0005], ["Si", 0.668, 0.3383, 0.9993], ["Si", 0.8335, 0.6655, 0.0015], ["Si", 0.8187, 0.1531, 0.9989], ["C", 0.1647, 0.661, 0.0143], ["C", 0.3345, 0.9968, 0.0152], ["C", 0.1653, 0.1622, 0.0136], ["C", 0.3315, 0.4962, 0.0145], ["C", 0.4975, 0.8267, 0.0101], ["C", 0.497, 0.3282, 0.0137], ["C", 0.666, 0.6655, 0.0154], ["C", 0.8317, 0.9963, 0.0141], ["C", 0.663, 0.1676, 0.014], ["C", 0.8336, 0.4988, 0.0148], ["C", 0.003, 0.8313, 0.0142], ["C", 0.9957, 0.3266, 0.0105], ["Si", 0.1662, 0.6654, 0.0561], ["Si", 0.3337, 0.9995, 0.0567], ["Si", 0.1664, 0.1658, 0.0561], ["Si", 0.3329, 0.5, 0.0563], ["Si", 0.4992, 0.8312, 0.055], ["Si", 0.4996, 0.3317, 0.0561], ["Si", 0.6667, 0.6672, 0.0567], ["Si", 0.8329, 0.9992, 0.0561], ["Si", 0.6659, 0.1675, 0.0561], ["Si", 0.8336, 0.4998, 0.0564], ["Si", 0.0007, 0.8326, 0.0563], ["Si", 0.9988, 0.3317, 0.055], ["C", 0.1667, 0.5, 0.0702], ["C", 0.3333, 0.8333, 0.0702], ["C", 0.1667, 1.0, 0.0702], ["C", 0.3333, 0.3333, 0.0702], ["C", 0.5, 0.6667, 0.0702], ["C", 0.5, 0.1667, 0.0702], ["C", 0.6667, 0.5, 0.0702], ["C", 0.8333, 0.8333, 0.0702], ["C", 0.6667, 1.0, 0.0702], ["C", 0.8333, 0.3333, 0.0702], ["C", 0.0, 0.6667, 0.0702], ["C", 0.0, 0.1667, 0.0702], ["Si", 0.1667, 0.5, 0.1125], ["Si", 0.3333, 0.8333, 0.1125], ["Si", 0.1667, 1.0, 0.1125], ["Si", 0.3333, 0.3333, 0.1125], ["Si", 0.5, 0.6667, 0.1125], ["Si", 0.5, 0.1667, 0.1125], ["Si", 0.6667, 0.5, 0.1125], ["Si", 0.8333, 0.8333, 0.1125], ["Si", 0.6667, 1.0, 0.1125], ["Si", 0.8333, 0.3333, 0.1125], ["Si", 0.0, 0.6667, 0.1125], ["Si", 0.0, 0.1667, 0.1125], ["C", 0.1667, 0.6667, 0.1265], ["C", 0.3333, 0.0, 0.1265], ["C", 0.1667, 0.1667, 0.1265], ["C", 0.3333, 0.5, 0.1265], ["C", 0.5, 0.8333, 0.1265], ["C", 0.5, 0.3333, 0.1265], ["C", 0.6667, 0.6667, 0.1265], ["C", 0.8333, 0.0, 0.1265], ["C", 0.6667, 0.1667, 0.1265], ["C", 0.8333, 0.5, 0.1265], ["C", 0.0, 0.8333, 0.1265], ["C", 0.0, 0.3333, 0.1265], ["Si", 0.1667, 0.6667, 0.1687], ["Si", 0.3333, 0.0, 0.1687], ["Si", 0.1667, 0.1667, 0.1687], ["Si", 0.3333, 0.5, 0.1687], ["Si", 0.5, 0.8333, 0.1687], ["Si", 0.5, 0.3333, 0.1687], ["Si", 0.6667, 0.6667, 0.1687], ["Si", 0.8333, 0.0, 0.1687], ["Si", 0.6667, 0.1667, 0.1687], ["Si", 0.8333, 0.5, 0.1687], ["Si", 0.0, 0.8333, 0.1687], ["Si", 0.0, 0.3333, 0.1687], ["C", 1.0, 0.5, 0.1826], ["C", 0.1667, 0.8333, 0.1826], ["C", 0.0, 0.0, 0.1826], ["C", 0.1667, 0.3333, 0.1826], ["C", 0.3333, 0.6667, 0.1826], ["C", 0.3333, 0.1667, 0.1826], ["C", 0.5, 0.5, 0.1826], ["C", 0.6667, 0.8333, 0.1826], ["C", 0.5, 1.0, 0.1826], ["C", 0.6667, 0.3333, 0.1826], ["C", 0.8333, 0.6667, 0.1826], ["C", 0.8333, 0.1667, 0.1826], ["Si", 1.0, 0.5, 0.2249], ["Si", 0.1667, 0.8333, 0.2249], ["Si", 0.0, 0.0, 0.2249], ["Si", 0.1667, 0.3333, 0.2249], ["Si", 0.3333, 0.6667, 0.2249], ["Si", 0.3333, 0.1667, 0.2249], ["Si", 0.5, 0.5, 0.2249], ["Si", 0.6667, 0.8333, 0.2249], ["Si", 0.5, 1.0, 0.2249], ["Si", 0.6667, 0.3333, 0.2249], ["Si", 0.8333, 0.6667, 0.2249], ["Si", 0.8333, 0.1667, 0.2249], ["C", 0.1667, 0.6667, 0.239], ["C", 0.3333, 0.0, 0.239], ["C", 0.1667, 0.1667, 0.239], ["C", 0.3333, 0.5, 0.239], ["C", 0.5, 0.8333, 0.239], ["C", 0.5, 0.3333, 0.239], ["C", 0.6667, 0.6667, 0.239], ["C", 0.8333, 0.0, 0.239], ["C", 0.6667, 0.1667, 0.239], ["C", 0.8333, 0.5, 0.239], ["C", 0.0, 0.8333, 0.239], ["C", 0.0, 0.3333, 0.239], ["H", 0.1667, 0.6667, 0.2629], ["H", 0.3333, 0.0, 0.2629], ["H", 0.1667, 0.1667, 0.2629], ["H", 0.3333, 0.5, 0.2629], ["H", 0.5, 0.8333, 0.2629], ["H", 0.5, 0.3333, 0.2629], ["H", 0.6667, 0.6667, 0.2629], ["H", 0.8333, 0.0, 0.2629], ["H", 0.6667, 0.1667, 0.2629], ["H", 0.8333, 0.5, 0.2629], ["H", 0.0, 0.8333, 0.2629], ["H", 0.0, 0.3333, 0.2629], ["O", 0.8172, 0.4608, 0.6873], ["O", 0.4935, 0.6464, 0.762], ["O", 0.3942, 0.3735, 0.757], ["Si", 0.4362, 0.667, 0.7306], ["N", 0.688, 0.3777, 0.9604], ["N", 0.1134, 0.3241, 0.9098], ["Si", 0.4876, 0.3082, 0.661], ["Si", 0.3368, 0.0042, 0.9453], ["N", 0.9098, 0.8551, 0.7624], ["Si", 0.6264, 0.9826, 0.7335], ["O", 0.9422, 0.6983, 0.7133], ["N", 0.8168, 0.6691, 0.9632], ["Si", 0.6877, 0.9421, 0.8878], ["Si", 0.8119, 0.9392, 0.831], ["N", 0.2729, 0.6064, 0.9593], ["O", 0.6949, 0.958, 0.8512], ["O", 0.9347, 0.7169, 0.8097], ["Si", 0.5246, 0.5953, 0.8969], ["Si", 0.4991, 0.5151, 0.7777], ["Si", 0.6176, 0.2646, 0.8202], ["N", 0.3258, 0.1766, 0.6479], ["O", 0.5105, 0.3294, 0.8289], ["O", 0.4242, 0.4988, 0.8097], ["Si", 0.2404, 0.4509, 0.9372], ["O", 0.0257, 0.572, 0.8434], ["Si", 0.0981, 0.2369, 0.8204], ["O", 0.1711, 0.6796, 0.9099], ["N", 0.0699, 0.1521, 0.7495], ["O", 0.6895, 0.8919, 0.6524], ["O", 0.8887, 0.8349, 0.914], ["O", 0.3069, 0.1046, 0.7616], ["Si", 0.1987, 0.2459, 0.8886], ["O", 0.2917, 0.6765, 0.7363], ["Si", 0.0452, 0.0995, 0.7127], ["O", 0.3646, 0.1031, 0.8656], ["O", 0.0356, 0.0357, 0.647], ["O", 0.3777, 0.5382, 0.9156], ["O", 0.3184, 0.8622, 0.697], ["O", 0.2549, 0.9474, 0.9126], ["O", 0.9863, 0.3396, 0.7016], ["O", 0.0628, 0.8087, 0.8718], ["O", 0.4724, 0.9844, 0.6479], ["O", 0.1674, 0.3216, 0.6453], ["O", 0.7519, 0.1032, 0.9651], ["O", 0.9024, 0.9041, 0.8553], ["Si", 0.1604, 0.6681, 0.9469], ["Si", 0.4245, 0.0663, 0.776], ["Si", 0.4572, 0.2109, 0.8932], ["N", 0.4654, 0.9711, 0.7496], ["O", 0.6137, 0.7703, 0.8936], ["O", 0.8543, 0.0657, 0.8976], ["Si", 0.9859, 0.9093, 0.8849], ["O", 0.0071, 0.49, 0.6485], ["Si", 0.3283, 0.8446, 0.6621], ["O", 0.3167, 0.1255, 0.964], ["N", 0.2227, 0.2882, 0.8508], ["O", 0.7924, 0.3591, 0.8222], ["O", 0.1807, 0.2181, 0.6939], ["O", 0.5126, 0.5018, 0.9664], ["O", 0.6739, 0.0675, 0.7008], ["O", 0.7325, 0.8019, 0.8087], ["Si", 0.4077, 0.4002, 0.8384], ["Si", 0.8447, 0.4221, 0.9392], ["O", 0.1608, 0.8238, 0.7475], ["O", 0.3545, 0.2774, 0.9028], ["Si", 0.021, 0.8355, 0.7357], ["O", 0.9844, 0.974, 0.9642], ["N", 0.5036, 0.4762, 0.6512], ["O", 0.4925, 0.0122, 0.9623], ["O", 0.3336, 0.7013, 0.6495], ["Si", 0.7288, 0.5012, 0.8891], ["O", 0.6232, 0.2989, 0.6469], ["Si", 0.8097, 0.7269, 0.7898], ["O", 0.6187, 0.3271, 0.8828], ["Si", 0.8278, 0.619, 0.6869], ["N", 0.8089, 0.2639, 0.9231], ["N", 0.2085, 0.8338, 0.9628], ["O", 0.3455, 0.9792, 0.808], ["Si", 0.7666, 0.0376, 0.6751], ["N", 0.9373, 0.0753, 0.8085], ["O", 0.1846, 0.8368, 0.6473], ["Si", 0.211, 0.8187, 0.8888], ["O", 0.7008, 0.8316, 0.9614], ["O", 0.3274, 0.853, 0.8619], ["O", 0.0503, 0.3606, 0.8169], ["O", 0.5741, 0.2108, 0.7856], ["O", 0.1047, 0.0713, 0.8918], ["Si", 0.9467, 0.3969, 0.8374], ["O", 0.5658, 0.8215, 0.7195], ["Si", 0.8484, 0.8316, 0.9491], ["Si", 0.649, 0.1112, 0.9366], ["O", 0.8624, 0.5239, 0.9109], ["O", 0.6737, 0.5679, 0.7798], ["O", 0.827, 0.1705, 0.6499], ["O", 0.079, 0.9673, 0.7126], ["O", 0.4932, 0.3445, 0.6963], ["O", 0.5742, 0.1155, 0.8391], ["Si", 0.9342, 0.6578, 0.8432], ["O", 0.4105, 0.5487, 0.7053], ["O", 0.7655, 0.0218, 0.7561], ["O", 0.5972, 0.9865, 0.9104], ["O", 0.4928, 0.1406, 0.9231], ["N", 0.7802, 0.5969, 0.8589], ["Si", 0.9154, 0.0268, 0.7696], ["O", 0.2154, 0.2362, 0.798], ["O", 0.9212, 0.3036, 0.8675], ["N", 0.9976, 0.5222, 0.9601], ["O", 0.4808, 0.5177, 0.8648], ["O", 0.8914, 0.037, 0.6957], ["N", 0.6321, 0.5426, 0.9139], ["Si", 0.6574, 0.5209, 0.95], ["Si", 0.2476, 0.218, 0.7639], ["Si", 0.1769, 0.1857, 0.6591], ["O", 0.8556, 0.6761, 0.6521], ["Si", 0.9348, 0.4129, 0.6798], ["O", 0.6848, 0.6216, 0.6983], ["Si", 0.401, 0.0065, 0.8426], ["Si", 0.9283, 0.2441, 0.9008], ["O", 0.2024, 0.3316, 0.9637], ["Si", 0.5197, 0.5096, 0.6889], ["Si", 0.3045, 0.8339, 0.7328]]}, "definitions": "The barrier for holes is the channel's valence edge less the insulator's, and that for electrons is the insulator's conduction edge less the channel's. By our own rule, the glass's valence edge passes over one filled level for every 20 anions, which in oxides usually puts it 0.2 to 0.7 eV under the highest, and with nitrogen can put it further. Its conduction edge passes over up to as many empty levels that are spread over fewer than ten atoms.", "run_times": ["r²SCAN and HSE06 on the channel's crystal (8 atoms): 8 s on 16 vCPUs (Intel Xeon).", "melt, quench and vibrations of the glass with PET-MAD, 6 runs (121 atoms): 1,526 to 1,768 s each on 4 vCPUs (Intel Xeon).", "r²SCAN relaxation of the glass in the DFT code, 6 runs (121 atoms): 119 to 493 s each on 16 vCPUs (AMD EPYC, Intel Xeon).", "levels of the glass in the DFT code, once with HSE06 and twice with dielectric-dependent PBE0, 6 runs (121 atoms): 172 to 542 s each on 16 vCPUs (AMD EPYC, Intel Xeon).", "melt and quench of the insulator on the channel with PET-MAD, 10 runs (289 atoms): 867 to 2,066 s each on 16 vCPUs (AMD EPYC, Intel Xeon).", "r²SCAN relaxation of the stack in the DFT code, 10 runs (385 atoms): 132 to 628 s each on 16 vCPUs (AMD EPYC, Intel Xeon)."]}